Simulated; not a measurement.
{"formula": "Sb2O3", "space_group": "Pccn", "property": "point defect", "of": {"defect": "interstitial H"}, "method": {"name": "HSE06 supercell at one k-point, with the atoms held where r²SCAN left them after a search in PBEsol, and corrected for its size", "program": "VASP 6.6.1, with our DFT code for the band gap and the permittivities, and pydefect 0.10.1 for the correction", "known_error": "Hydrogen's levels were 0.09 eV from measured ones on average in eight semiconductors, though in wide gaps it came out deep where a shallow state is also seen."}, "notes": ["Charges from +1 to −1 were calculated, in a supercell of 80 atoms whose images lie 10.9 Å apart. There, at one mean-value k-point, away from Γ, VASP relaxed 13 defect structures with PBEsol, and then, with r²SCAN, the best at each charge that the defect held. A relaxation stops, often at its first step in the second functional, once it is predicted to gain under 4 meV more in the first or 8 meV in the second, and that gain is counted. One that runs out of steps may have up to 50 meV left. The size correction (after Kumagai and Oba) uses a static permittivity taken as 13 to over 200 by axis. In our DFT code's perturbation theory with r²SCAN a polar vibration is too near zero in frequency to fix the permittivity, and that vibration is taken as real and very soft.", "VASP then ran HSE06 on four of the defect's structures and on the perfect cell, with the atoms held. Those are the states that were stable in r²SCAN or might become so, and the hybrid hasn't tested any other charge. The valence-band top is the perfect cell's highest level, moved by r²SCAN's step from its k-point to the true top, and the gap of 3.2 eV is HSE06's by our DFT code. These values leave out spin–orbit coupling, which hardly changes the ground state's gap.", "Only its likeliest places were calculated, so a lower one may have been missed. Only the nearest neighbours are listed, so longer bonds may be left out.", "The remaining notes are on the crystal's structure and ground state.", "The gap in r²SCAN is typically 20 to 30% too narrow, by our tests."], "caution": "Some of these results are doubtful; see the notes after them.", "structure": {"cell": {"a": 5.029, "b": 12.519, "c": 5.438}, "sites": [["Sb", "8e", 0.0465, 0.1274, 0.1786], ["O", "4c", 0.25, 0.25, 0.0247], ["O", "8e", 0.152, 0.0592, 0.8567]], "relaxed_in": "r²SCAN", "starting_structure": "a measured one from the Crystallography Open Database"}, "values": {"host_band_gap_eV": 3.19, "stable_charges": [1, -1], "transition_levels": [{"charges": "+1/-1", "above_valence_band_eV": 2.35, "below_conduction_band_eV": 0.85}]}, "ground_state": {"method": "r²SCAN", "program": "our DFT code", "energy_above_hull_meV_per_atom": 0, "magnetic_order": "none"}, "notes_on_the_results": {"notes": ["As the Fermi level rises through the gap, the defect's charge goes from +1 to −1. (+1/−1) lies 2.35 eV above the valence-band top and 0.85 eV below the conduction-band bottom. It takes more than one electron at once (negative U), and there the charge 0 lies 0.84 eV higher by a hydrogen-like estimate.", "Counting from the valence-band top, the study from r²SCAN's energies, in the same gap, has (+1/−1) at 2.23 eV.", "At a charge of +1, it has 1 O at 0.99 Å. At a charge of −1, it has 1 Sb at 1.77 Å.", "HSE06 often makes so wide a gap too narrow, by a few tenths of an eV or, in the widest, by over 2 eV, so levels may lie further from one edge or both than is given, and one just inside the true gap may be missed.", "Another form of this crystal is 2 meV per atom lower, so this one may be unstable to a distortion that this supercell can't hold."]}, "run_times": {"this_property": ["Our DFT code, r²SCAN single point, 2 runs (20 atoms): 15 s (36 k-points) and 28 s (120 k-points) on 4 vCPUs (AMD EPYC).", "Our DFT code, HSE06 single point (20 atoms, 36 k-points): 77 s on 16 vCPUs (AMD EPYC).", "Our DFT code, r²SCAN single point with band energies (20 atoms, 64 k-points, bands at 4 k-points): 23 s on 4 vCPUs (AMD EPYC).", "Our DFT code, r²SCAN DFPT Γ-point phonons, permittivity and Born charges with their ground state (20 atoms, 48 k-points, further k-points of its own for the field's response): 67 s on 16 vCPUs (AMD EPYC).", "Our DFT code, r²SCAN DFPT Γ-point phonons with their ground state (20 atoms, 160 k-points): 1.9 min on 16 vCPUs (AMD EPYC).", "pydefect, finite-size charge corrections, 21 runs: 2 to 4 s each on 4 vCPUs, summing to 65 s.", "Its runs, timed or not, include those on the perfect crystal, and the semilocal search for the defect's structures."]}}